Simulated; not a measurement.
{"formula": "SnGe2O6", "space_group": "C2/c", "property": "surface energy and band edges", "of": {"face": "(1 0 0)", "terminations": ["O, with O at 0.19 Å and Ge at 0.63 Å beneath it as cut", "O, with Sn at 1.06 Å beneath it as cut"]}, "method": {"name": "r²SCAN on a slab, with HSE06 for the band edges that are marked so", "program": "dft", "known_error": "In our tests on ten faces, ionisation energies were on average 0.4 eV off in HSE06 and 0.8 in r²SCAN, and up to 1.1 and 1.7 too low (MgO), and seven faces' affinities 0.3 and 0.4 eV off on average, and up to 0.9 and 1.2; the surface energy is untested."}, "notes": ["The band edges are the crystal's own, and leave out the face's states in the gap, which either side may hold.", "The cut parts a slightly buckled plane of atoms, and a face that ends in the whole plane can have very different values.", "The cut breaks 3.9 Ge–O (1.79 Å) and 3.9 Sn–O (1.98 Å) bonds per nm², for the two new faces together.", "The slab's two sides differ, so its energy and stress are their means, and any pair of numbers is in the order of the terminations.", "The slab is bare and stoichiometric. A learned potential (PET-OMat) chose its cut and starting positions, from which r²SCAN relaxed it, with its middle held. A reconstruction may have been missed.", "The values leave out spin–orbit coupling.", "The remaining notes are on the crystal's structure and ground state.", "The gap in r²SCAN is typically 20 to 30% too narrow, by our tests."], "caution": "Some of these results are doubtful; see the notes after them.", "values": {"mean_surface_energy_J_per_m2": 0.81, "ionisation_energy_eV": [8.05, 8.71], "electron_affinity_eV": [4.99, 5.65], "ionisation_energy_hse06_eV": [8.95, 9.61], "electron_affinity_hse06_eV": [4.73, 5.39], "filled_surface_states_above_valence_top_eV": 0.56, "empty_surface_states_below_conduction_bottom_eV": 0.23, "mean_tensile_surface_stress_averaged_over_directions_N_per_m": 1.7, "outer_atoms_move_out_from_slab_middle_A": [{"O": 0.18}, {"O": 0.01}]}, "structure": {"cell": {"a": 9.994, "b": 9.06, "c": 5.605, "beta": 109.53}, "sites": [["Sn", "4e", 0, 0.1014, 0.25], ["Ge", "8f", 0.1979, 0.4127, 0.2429], ["O", "8f", 0.1125, 0.07, 0.6367], ["O", "8f", 0.1306, 0.4908, 0.4617], ["O", "8f", 0.1507, 0.2291, 0.2036]], "relaxed_in": "r²SCAN", "starting_structure": "a calculated one from the Materials Project", "slab": {"atoms": 90, "thickness_A": 23.5, "surface_cell": {"a": 5.6, "b": 9.06, "gamma": 90.0}}}, "ground_state": {"method": "r²SCAN", "program": "dft", "energy_above_hull_meV_per_atom": 78, "magnetic_order": "none"}, "notes_on_the_results": {"notes": ["Relaxing forms new Ge–O bonds of 1.78 Å in place of severed ones.", "It moves O atoms by up to 1.7 Å, so the values are of a face that has rearranged, and may no longer end as it was cut."]}, "run_times": {"this_property": ["The learned potential PET-OMat, first guess at the structure, which DFT may not use (18 atoms): 9 s on 4 vCPUs (Intel Xeon).", "The learned potential PET-OMat, screening and relaxations of candidate slabs, 4 runs: from 2.0 min (at most 128 atoms, 1 face) to 7.7 min (at most 128 atoms, 13 faces) on 16 vCPUs, summing to 20 min.", "r²SCAN single point, 7 runs (cell with vacuum): from 16 s (54 atoms, 9 k-points) to 1.9 min (90 atoms, 12 k-points) on 16 vCPUs (Intel Xeon), summing to 5.2 min.", "r²SCAN single point, 6 runs: from 9 s (18 atoms, 72 k-points) to 65 s (54 atoms, 12 k-points, cell with vacuum) on 4 vCPUs, summing to 2.8 min.", "r²SCAN relaxation in a fixed cell, 2 runs (cell with vacuum, 7 steps): 56 s (36 atoms, 9 k-points) and 83 s (54 atoms, 6 k-points) on 4 vCPUs (Intel Xeon 6975P-C).", "r²SCAN relaxation in a fixed cell, 4 runs (cell with vacuum): from 25 s (54 atoms, 9 k-points, 7 steps) to 80 s (90 atoms, 9 k-points, 8 steps) on 16 vCPUs (Intel Xeon), summing to 3.3 min.", "r²SCAN single point with band energies, 3 runs (cell with vacuum): from 67 s (54 atoms, 12 k-points, bands at 29 k-points) to 1.8 min (90 atoms, 12 k-points, bands at 18 k-points) on 16 vCPUs (Intel Xeon), summing to 4.5 min.", "r²SCAN single point with band energies, 2 runs (18 atoms, bands at 1 k-point): 12 s (24 k-points) and 13 s (36 k-points) on 4 vCPUs (Intel Xeon).", "HSE06 single point (18 atoms, 24 k-points): 13 s on 16 vCPUs (Intel Xeon).", "HSE06 single point, 3 runs (cell with vacuum): from 31 s (36 atoms, 6 k-points) to 2.4 min (54 atoms, 6 k-points) on 16 vCPUs (Intel Xeon), summing to 3.8 min.", "Together these used 10 vCPU-hours.", "These runs were for 3 cuts of its faces together."]}}